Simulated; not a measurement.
{"step": "Al(N(CH3)2)2(Cp)* → Al(N(CH3)2)2* + (Cp)*", "abbreviations": {"Cp": "cyclopentadienyl, C5H5"}, "face": "η₂-CuAl(001)", "about": "Part of a network of reactions for the thermal atomic layer deposition of CuAl on itself. The slab was cut from the crystal at rev-vdW-DF2's lattice (a = 12.064, b = 4.085, c = 6.914 Å), and is 11.3 Å thick, with its lowest 70% of atoms held and Al and Cu outermost. That cell is monoclinic, with β = 124.9°. In rev-vdW-DF2 it had the lowest surface energy of 43 endings of 6 low-index faces that aren't polar, each in its smallest cell, at chemical potentials midway between those of the film's equilibria with its two neighbouring solids. In rev-vdW-DF2's tests of this slab with Cl, CO and an adatom, a finer k-mesh than the energies' moved an energy of adsorption by up to 0.02 eV (1.6%), a wider cell (where the site was the same) by 0.01 eV (1.1%), and more held layers by 0.05 eV (3.6%), where the percentages are of those energies' mean size. The film is taken to be this form of the crystal, though it may grow in another, or be amorphous.", "method": "Plane-wave PAW DFT in our DFT code. rev-vdW-DF2 made the structures and vibrations, from starts that learned potentials proposed, and r²SCAN+rVV10, optB88-vdW and RPBE are single points on those structures. optB88-vdW is close kin to rev-vdW-DF2, so their agreement shows little, and RPBE has no dispersion, so it binds large fragments too weakly. A star marks what is adsorbed. Each fragment is alone in its cell on a clean face, where a film that grows is crowded and rough. Energies are electronic, with no zero-point energy unless they say so. The slab is Al72Cu66, with its lowest 96 atoms held, in a cell of 1.48 nm² by 27.5 Å, with a dipole correction. Its k-mesh is 2×2 shifted for structures and 3×3 shifted for energies, which are extrapolated from a Gaussian smearing of 0.2 eV. Each energy had a search for lower electronic states. rev-vdW-DF2's also tested for a magnet, and the other methods have spin only where it found one. Wavenumbers are with the slab held still, so by the reduced mass the stretch of a bond to one of its atoms is too low, by up to about half where that atom is much the lighter. Reactants and products are each at their lowest found, and apart, from runs that aren't among those timed here. Free molecules and solids were relaxed in rev-vdW-DF2 too, in cells and meshes of their own, and each method has one cutoff for them and the slab. Atoms count as bonded within 1.22 times the sum of their covalent radii plus 0.1 Å, and hollows of different stacking aren't told apart.", "search": "The learned potential PET-MAD began 32 scans, and refined the lowest, which it also tried at 24 other places. Another learned potential climbed from 32 copies of the lowest tops. DFT tried 4 of the lowest paths, and a lower one may exist. Moves between sites and conformers are taken to be faster than the step. One calculator jumped between all these structures, which is the likely cause of any warning on its trajectory's energy.", "known_errors": ["Against 15 barriers of small molecules on Ru, Rh, Ir and NiAl, derived from measurements (three are those of functionals that match molecular beams, one of them RPBE), the mean absolute error was 0.41 eV (46% of the mean size) in rev-vdW-DF2, 0.50 (55%) in r²SCAN+rVV10, 0.35 (39%) in optB88-vdW and 0.16 (18%) in RPBE. On average rev-vdW-DF2 put the 7 from the gas 0.56 eV (77%) too low, the 5 splittings on the surface 0.29 eV (31%) too low and the 3 recombinations 0.28 eV (22%) too high. In rev-vdW-DF2, 29 differences between them of over 0.2 eV (0.87 on average) were 58% off, and 86% had the right sign. So rev-vdW-DF2 missed our pass mark (0.2 eV and 25%, with differences under 50% off and 85% right in sign). RPBE met it. Trends between faces are barely tested. No measured case had a halogen, a precursor or a large ligand, or was on Mo or a silicide.", "In all 26 whole reactions that were checked against tabulated enthalpies (of metal halides, carbonyls and RuO₄), all four methods put the way from the gaseous precursor to the film too far uphill, by a mean 1.6 to 1.9 eV a molecule (47% to 57% of the mean size). Their spread doesn't show this error, and how it's shared among the steps is unknown.", "A random 162 steps were searched again on PET-MAD alone, about three times as hard and from another seed. In rev-vdW-DF2 its top was over 0.1 eV lower (about 14% of a typical barrier) in 24, and that much higher in 11. Only 10 of the lower ones were converged saddles that lead to the products, and those were at most 0.5 eV lower.", "As a test of the program alone, VASP made r²SCAN+rVV10 single points on the same structures for 1099 steps of smaller fragments without spin. Its barriers differed from our DFT code's by a mean 0.004 eV (0.6% of their mean size), and by at most 0.03."], "outcome": "The top is a saddle that was converged on DFT's forces, with a negative curvature along its mode. DFT relaxations from its two sides gave the structures before and after it. Those could stop at 0.05 eV/Å, so either may be a shelf and no true minimum.", "top_above_the_reactants_eV": {"rev-vdW-DF2": 0.81, "r²SCAN+rVV10": 0.78, "optB88-vdW": 0.85, "RPBE": 0.47, "range": "0.38 eV, 52% of their mean size (0.07 eV without RPBE)"}, "top_above_the_free_molecule_eV": {"rev-vdW-DF2": -2.42, "r²SCAN+rVV10": -2.57, "optB88-vdW": -2.55, "RPBE": -0.54, "range": "2.03 eV, 100% of their mean size (0.15 eV without RPBE)", "signs": "agree"}, "reaction_energy_eV": {"rev-vdW-DF2": -0.32, "r²SCAN+rVV10": -0.35, "optB88-vdW": -0.27, "RPBE": -0.59, "range": "0.32 eV, 84% of their mean size (0.08 eV without RPBE)", "signs": "agree"}, "rates": {"about": "By transition-state theory, at kT/h over the highest in free energy of the top and the two sides, with no tunnelling, diffusion or count of equivalent paths. Where two fragments meet, a constant is per site, and is to be multiplied by both coverages. The adsorbate's atoms vibrate harmonically on a rigid slab, with imaginary modes and those under 50 cm⁻¹ raised to that, which understates the entropy of what is loosely bound.", "°C": [200, 300, 400], "forward": {"rev-vdW-DF2_zero_point_change_to_the_top_eV": -0.02, "rev-vdW-DF2_prefactor_over_the_top_at_300_°C_per_s": "2.0e+14", "log10_rate_constant_per_s": {"rev-vdW-DF2": [5.8, 7.3, 8.4], "r²SCAN+rVV10": [6.0, 7.6, 8.6], "optB88-vdW": [5.4, 7.0, 8.2], "RPBE": [9.4, 10.3, 11.0], "range": [4.0, 3.3, 2.8], "range_without_RPBE": [0.6, 0.6, 0.4]}}, "backward": {"rev-vdW-DF2_zero_point_change_to_the_top_eV": -0.03, "rev-vdW-DF2_prefactor_over_the_top_at_300_°C_per_s": "4.7e+12", "log10_rate_constant_per_s": {"rev-vdW-DF2": [0.9, 3.0, 4.5], "r²SCAN+rVV10": [0.9, 3.0, 4.5], "optB88-vdW": [1.1, 3.2, 4.6], "RPBE": [1.7, 3.6, 5.0], "range": [0.8, 0.6, 0.5], "range_without_RPBE": [0.2, 0.2, 0.1]}}, "from_the_gas": {"about": "Of an ideal gas that is trapped at every collision, and then either leaves or takes this step, on 15 sites a nm².", "collisions_per_site_and_s_at_10_Pa": [6000.0, 5500.0, 5000.0], "log10_chance_per_collision": {"rev-vdW-DF2": [0.0, 0.0, 0.0], "r²SCAN+rVV10": [0.0, 0.0, 0.0], "optB88-vdW": [0.0, 0.0, 0.0], "RPBE": [-2.5, -3.4, -3.9], "range": [2.5, 3.4, 3.9], "range_without_RPBE": [0.0, 0.0, 0.0]}}}, "in_rev-vdW-DF2": {"apart": {"Al(N(CH3)2)2(Cp)*": "Al to 2 Al and 1 Cu; N to 1 Al (×2); C to 1 Al (×4)", "Al(N(CH3)2)2*": "Al to 3 Al and 2 Cu; N to 1 Al (×2)", "(Cp)*": "C to 1 Al"}, "along_the_path": {"before": {"eV_against_the_top_on_the_structures_mesh": -0.52, "parting_Al1–C20_Å": 2.09, "bonded": "Al to 2 Al and 1 Cu; N to 1 Al (×2)"}, "top": {"eV_against_the_top_on_the_structures_mesh": 0.0, "parting_Al1–C20_Å": 2.93, "bonded": "Al to 2 Al and 1 Cu; N to 1 Al (×2); C to 1 Al"}, "after": {"eV_against_the_top_on_the_structures_mesh": -0.01, "parting_Al1–C20_Å": 3.29, "bonded": "Al to 2 Al and 1 Cu; N to 1 Al (×2); C to 1 Al"}}, "at_the_top": {"bonds_to_the_slab_Å": {"Al1–Cu(s)": [2.26], "Al1–Al(s)": [2.76, 2.77], "N6–Al(s)": [2.11], "N15–Al(s)": [2.11], "C24–Al(s)": [2.16]}, "own_bonds_Å": {"Al1–N6": 1.95, "C2–N6": 1.48, "N6–C7": 1.48, "Al1–N15": 1.95, "C11–N15": 1.48, "N15–C16": 1.49, "C20–C22": 1.39, "C22–C24": 1.46, "C24–C26": 1.46, "C20–C28": 1.44, "C26–C28": 1.38}, "bader_charge_e": -0.62, "bader_charges_e": {"Al1": 1.9, "C2": 0.28, "N6": -1.5, "C7": 0.3, "C11": 0.3, "N15": -1.5, "C16": 0.28, "C20": -0.14, "C22": -0.07, "C24": -0.47, "C26": -0.07, "C28": -0.07}, "work_function_eV": {"clean": 4.1, "with_it": 3.26}, "d_band_centre_of_the_bonded_atoms_when_clean_eV": -3.42, "largest_move_of_a_slab_atom_Å": 0.38, "wavenumbers_cm-1": "27i 54 71 83 89 114 123 138 148 163 165 182 195 219 226 229 232 267 274 281 310 348 374 393 412 508 537 584 606 669 702 728 792 818 843 871 881 886 968 982 1012 1014 1026 1051 1074 1076 1086 1090 1102 1133 1135 1201 1201 1214 1285 1365 1381 1384 1394 1400 1407 1411 1420 1428 1430 1435 1439 1447 1452 1466 2893 2895 2897 2898 2946 2949 2955 2956 2988 3002 3009 3016 3017 3038 3101 3115 3140", "structure_Å": "Al1 0.00 0.00 1.89; C2 -1.11 2.45 3.05; H3 -0.18 2.91 2.66; H4 -1.91 3.20 2.95; H5 -0.98 2.20 4.11; N6 -1.45 1.25 2.25; C7 -2.76 0.76 2.72; H8 -2.71 0.45 3.79; H9 -3.53 1.54 2.62; H10 -3.10 -0.10 2.12; C11 -1.55 -2.44 2.78; H12 -1.72 -2.15 3.83; H13 -2.39 -2.10 2.17; H14 -1.53 -3.55 2.72; N15 -0.27 -1.89 2.27; C16 0.83 -2.51 3.04; H17 1.81 -2.14 2.69; H18 0.83 -3.61 2.90; H19 0.73 -2.29 4.12; C20 2.47 0.65 3.34; H21 1.77 0.00 3.87; C22 3.67 0.23 2.77; H23 4.05 -0.79 2.71; C24 4.42 1.41 2.37; H25 5.50 1.43 2.58; C26 3.61 2.55 2.78; H27 3.90 3.59 2.66; C28 2.43 2.09 3.33; H29 1.64 2.71 3.74; Cu(s) 0.79 0.28 -0.21; Al(s) 0.05 -2.19 0.20; Al(s) -1.33 1.73 0.19; Al(s) 4.93 1.65 0.29"}}, "notes": ["Whatever has over nine atoms other than H is in a wider cell than the rest. Each energy is taken against its own cell's clean slab.", "No barrier was sought between the gas and its adsorbed state."], "doubts": ["Some of these results are doubtful; see the notes after them."], "notes_on_the_results": {"doubts": ["Al(N(CH3)2)2(Cp)* has a ring that lies on the slab, and holds its Al by only one carbon, so it's well on the way to splitting."]}, "run_times": ["a search for a fragment's poses with the learned potential PET-MAD (167 atoms): 2,304 s on 16 vCPUs (AMD EPYC).", "a search for a step's saddles with the learned potential PET-MAD (167 atoms): 4,205 s on 16 vCPUs (AMD EPYC).", "rev-vdW-DF2 search for a saddle and its ends in our DFT code, with the learned potential PET-MAD choosing the steps, 2 runs (167 atoms): 1,323 to 4,110 s each on 16 vCPUs (AMD EPYC, Intel Xeon).", "rev-vdW-DF2 relaxation of a slab in our DFT code (138 atoms): 83 s on 16 vCPUs (AMD EPYC).", "rev-vdW-DF2 single point on a slab in our DFT code, with a search for lower electronic states, 3 runs (138 to 167 atoms): 97 to 1,009 s each on 16 vCPUs (AMD EPYC, Intel Xeon).", "r²SCAN+rVV10 single point on a slab in our DFT code, with a search for lower electronic states, 2 runs (138 to 167 atoms): 512 to 1,036 s each on 16 vCPUs (Intel Xeon).", "optB88-vdW single point on a slab in our DFT code, with a search for lower electronic states, 2 runs (138 to 167 atoms): 165 to 195 s each on 16 vCPUs (Intel Xeon).", "RPBE single point on a slab in our DFT code, with a search for lower electronic states, 2 runs (138 to 167 atoms): 74 to 210 s each on 16 vCPUs (AMD EPYC, Intel Xeon).", "searches for saddles and their ends with a learned potential, and not DFT (167 atoms): 12 s on one shared H100.", "rev-vdW-DF2 force constants of an adsorbate by finite differences in our DFT code, 5 runs (167 atoms): 1,048 to 1,999 s each on 16 vCPUs (AMD EPYC, Intel Xeon)."]}